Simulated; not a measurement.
{"material": "amorphous SiO₂/largely crystalline HfO₂ with an oxide layer of 50% Dy and 50% Sr", "family": "dipole layers between amorphous silica and largely crystalline hafnia", "design": {"dopant": "Dy", "codopant": "Sr", "share": 50}, "added_cations_1e14_per_cm2": {"Dy": 3.63, "Sr": 3.63}, "method": "Learned potentials made this structure. NEP89 quenched the two films, and PET-MAD relaxed them, and then, with every mass set to 25 u, melted the middle of the stack at 5000 K, held it at 3200 K for 4.5 ps, cooled it to 1400 K in 9 ps and then to 100 K, and relaxed it. r²SCAN in our DFT code at 500 eV (PAW, Γ point, dipole correction) then relaxed it for up to 12 steps, towards 0.12 eV/Å. Atoms tagged 0 stayed where the potentials put them, and those tagged 2 moved as one body. The undoped stacks' and crystalline oxides' values were calculated beforehand in our DFT code, with the same PAW files. A threshold shift is the vacuum step of a blank, which is the same stack with a layer of HfO₂, less this stack's. The learned potential is poor for open 4f shells, so it melted Y in place of Dy, and only the DFT relaxation tells the two apart. There Dy is trivalent, with its 4f electrons held in the core, so their levels are left out of the gap.", "check_against_measurements": "This method missed its check: for six elements, differences between mean shifts were 0.32 V off, where 0.25 was allowed and predicting no change gives 0.44. That supports a large change's direction, and not its size. The other quantities are unchecked. Measured with Dy alone, in other stacks: about −0.25 V from a 1 nm cap, of which an unknown share reached the interface (Van Elshocht et al., Journal of Vacuum Science and Technology B 27, 209, 2009). Measured with Sr alone, in other stacks: the most negative of five caps of unknown dose (Kirsch et al., Applied Physics Letters, 2008), whose shifts were 0.25 to 0.6 V in size (Sivasubramani et al., VLSI Symposium 2007).", "limits": "There is no silicon channel, gate metal or fixed charge, and the layer was put at the interface by hand. The potentials have no explicit long-range electrostatics. PET-MAD's energies favour large dipoles more than r²SCAN's do, so it probably exaggerates differences between layers. The slab's free faces can set its gap. The melt's height is fixed by an assumed volume for each oxide, which the added thickness mostly repeats.", "note": "This is one small glass. Its step scatters from glass to glass by 0.6 to 1.2 V, depending on the layer, so only the mean of many is a prediction. A state's shares are as our DFT code divides it among the atoms, and another division would give other shares.", "caution": "Some of these results are doubtful; see the notes after them.", "zero_of_the_shifts": "The blank only adds HfO₂ to HfO₂, which should shift nothing, yet its vacuum step lies 0.26 ± 0.05 V from that of the stack with no layer, for an unknown cause. So the zero of these shifts is unsure by about that much, and those from the blank were mostly more negative than the measured ones.", "threshold_shift_of_all_cells_V": {"mean": -0.905, "standard_error": 0.085, "cells": 127, "mean_from_the_stack_with_no_layer": -0.65}, "r2SCAN": {"vacuum_step_hafnia_less_silica_eV": -0.61, "slab_gap_eV": 4.001, "highest_filled_state_shares": {"O": 0.94, "Si": 0.0, "Hf": 0.03, "Dy": 0.01, "Sr": 0.02}, "lowest_empty_state_shares": {"O": 0.57, "Si": 0.01, "Hf": 0.29, "Dy": 0.04, "Sr": 0.08}, "threshold_shift_V": -1.086, "largest_force_left_eV_per_angstrom": 0.059, "dopants": {"Dy": {"effective_coordination_number": 5.24, "oxygen_bond_angstrom": 2.273, "share_of_its_oxygens_on_Si": 0.65, "share_of_its_oxygens_on_Hf": 0.41}, "Sr": {"effective_coordination_number": 4.71, "oxygen_bond_angstrom": 2.527, "share_of_its_oxygens_on_Si": 0.55, "share_of_its_oxygens_on_Hf": 0.5}}, "Si_O_Si_bridges": 41, "oxygens_on_one_Si": 14, "O_O_bonds": 0}, "structure_from_the_learned_potentials": {"cell_angstrom": [10.5, 10.5, 29.0], "elements": "O O O O O Si Si O O O O O O O Si O O Si O O O Si Si Si Si O O Si O O O Si O Si O O O O O O O Si O O O Si O Si O O Si Si O O Si O Si O O Si Si O O O Si O Si O O Si O Si O O O O Hf Hf O Hf Hf O O O O O O O O Hf O O Hf Hf O Hf O Hf Hf O O O Hf O Hf Hf O Hf O Hf O O O O Hf O Hf Hf O Hf O Hf O Hf O O O O O O O O O O O O O O O Hf Hf Hf O O O Dy O O Sr Dy O O Dy O Sr O Dy Sr O O Sr O", "tags": "000100001100000111100001011101001111100100100110101111101101001110011110211212212211111222212122211111211222112122121222111211122212112221212112111111111111111111", "positions_angstrom": [[8.595, 2.858, 5.104], [7.49, 2.323, 7.414], [4.572, 2.184, 7.698], [5.026, 4.431, 11.999], [8.938, 7.068, 8.355], [7.246, 3.088, 6.005], [4.482, 1.883, 6.109], [7.182, 4.684, 6.287], [9.943, 4.215, 11.893], [4.683, 8.611, 9.922], [0.291, 10.341, 7.768], [3.583, 8.041, 5.652], [9.866, 8.601, 6.062], [5.073, 6.066, 6.216], [10.054, 2.414, 5.706], [9.154, 2.031, 13.447], [2.737, 6.435, 11.974], [4.734, 1.346, 9.108], [3.47, 0.433, 9.747], [5.875, 2.416, 5.425], [7.478, 7.368, 6.254], [3.532, 6.531, 6.256], [8.811, 2.454, 8.336], [1.936, 9.73, 13.152], [6.568, 6.095, 6.79], [8.793, 3.678, 9.416], [8.873, 4.692, 14.279], [5.428, 2.535, 15.186], [2.935, 6.519, 7.776], [3.562, 4.748, 9.64], [10.207, 0.818, 5.368], [3.209, 9.513, 6.239], [2.878, 3.072, 11.721], [10.213, 8.982, 11.516], [0.663, 3.397, 14.209], [8.22, 2.776, 16.429], [8.998, 1.139, 9.264], [2.65, 5.409, 5.442], [6.499, 6.269, 8.411], [5.967, 0.261, 9.131], [4.184, 0.282, 5.864], [2.167, 3.931, 5.983], [1.259, 5.912, 9.717], [8.343, 9.506, 7.881], [10.048, 2.59, 7.316], [7.689, 6.87, 9.371], [4.899, 2.534, 10.194], [9.527, 10.202, 8.778], [8.213, 5.934, 10.572], [0.786, 3.398, 5.28], [4.007, 3.77, 10.828], [9.723, 3.562, 13.447], [9.87, 9.26, 9.986], [2.154, 8.366, 10.098], [1.69, 6.99, 10.914], [2.064, 4.099, 7.618], [3.287, 9.288, 9.437], [3.422, 9.576, 12.547], [1.741, 9.798, 5.644], [8.688, 4.401, 10.872], [8.673, 8.107, 7.086], [3.147, 9.31, 7.842], [0.897, 9.994, 11.926], [6.107, 9.95, 11.677], [6.069, 9.464, 10.164], [3.262, 2.797, 5.578], [2.335, 5.307, 8.688], [7.173, 8.281, 9.978], [5.987, 1.924, 12.616], [6.233, 3.494, 12.668], [9.004, 9.141, 12.512], [0.245, 10.005, 6.178], [3.896, 2.752, 23.83], [6.897, 0.976, 18.476], [4.934, 2.977, 19.953], [1.454, 2.751, 23.89], [8.841, 1.045, 19.832], [2.603, 4.501, 23.464], [9.104, 8.0, 21.876], [0.531, 9.769, 18.222], [0.015, 6.25, 22.366], [9.144, 9.756, 23.826], [1.38, 10.368, 16.545], [8.091, 6.646, 15.867], [6.503, 9.68, 16.729], [4.85, 9.54, 20.164], [1.447, 8.615, 14.194], [9.144, 2.755, 23.828], [6.702, 2.753, 23.883], [2.602, 1.0, 23.464], [6.383, 1.003, 22.065], [10.354, 6.346, 20.223], [7.849, 4.502, 23.457], [6.278, 2.875, 18.612], [1.454, 9.749, 23.889], [0.017, 2.752, 22.36], [9.106, 1.009, 21.872], [0.913, 6.423, 18.204], [6.246, 9.524, 18.763], [7.843, 6.123, 20.032], [4.013, 2.527, 14.449], [2.171, 8.579, 18.524], [2.603, 7.999, 23.466], [7.838, 9.693, 20.036], [7.576, 4.712, 15.924], [5.265, 6.253, 22.356], [6.379, 4.503, 22.066], [7.85, 8.002, 23.458], [5.069, 6.337, 20.196], [7.844, 0.833, 16.486], [3.856, 1.003, 21.878], [7.383, 7.87, 18.354], [6.703, 6.253, 23.881], [3.896, 9.755, 23.835], [8.866, 7.848, 19.833], [3.854, 8.007, 21.879], [3.66, 7.789, 19.726], [7.852, 1.003, 23.455], [1.131, 1.002, 22.074], [0.018, 9.75, 22.359], [10.044, 8.047, 18.121], [9.121, 4.458, 19.701], [4.46, 7.748, 15.066], [5.265, 2.752, 22.357], [1.499, 6.68, 16.348], [10.394, 4.737, 18.178], [10.358, 2.731, 20.225], [1.129, 4.503, 22.078], [1.456, 6.25, 23.896], [3.899, 6.253, 23.832], [10.419, 9.933, 20.18], [6.704, 9.753, 23.884], [7.85, 2.816, 19.94], [4.871, 7.928, 18.087], [9.101, 4.508, 21.873], [3.852, 4.506, 21.876], [9.144, 6.252, 23.837], [7.43, 4.558, 18.158], [1.131, 7.997, 22.077], [6.322, 7.854, 15.824], [5.265, 9.753, 22.36], [6.28, 6.248, 18.606], [6.267, 3.838, 14.341], [6.381, 8.004, 22.067], [6.909, 8.537, 14.105], [0.34, 1.282, 14.99], [5.412, 2.983, 16.743], [5.888, 5.84, 16.628], [4.924, 7.782, 12.637], [3.88, 1.25, 12.544], [9.023, 10.486, 15.187], [2.036, 0.716, 13.818], [2.676, 8.416, 16.061], [6.359, 1.204, 15.054], [9.63, 7.426, 14.27], [9.497, 0.648, 17.938], [7.568, 0.122, 13.278], [2.655, 4.592, 13.711], [0.277, 7.437, 11.639], [2.567, 6.058, 19.249], [2.591, 3.754, 19.966], [7.5, 3.813, 11.781]]}, "structure_after_r2SCAN": {"cell_angstrom": [10.5, 10.5, 29.0], "elements": "O O O O O Si Si O O O O O O O Si O O Si O O O Si Si Si Si O O Si O O O Si O Si O O O O O O O Si O O O Si O Si O O Si Si O O Si O Si O O Si Si O O O Si O Si O O Si O Si O O O O Hf Hf O Hf Hf O O O O O O O O Hf O O Hf Hf O Hf O Hf Hf O O O Hf O Hf Hf O Hf O Hf O O O O Hf O Hf Hf O Hf O Hf O Hf O O O O O O O O O O O O O O O Hf Hf Hf O O O Dy O O Sr Dy O O Dy O Sr O Dy Sr O O Sr O", "tags": "000100001100000111100001011101001111100100100110101111101101001110011110211212212211111222212122211111211222112122121222111211122212112221212112111111111111111111", "positions_angstrom": [[8.595, 2.858, 5.104], [7.49, 2.323, 7.414], [4.572, 2.184, 7.698], [4.905, 4.451, 11.976], [8.938, 7.068, 8.355], [7.246, 3.088, 6.005], [4.482, 1.883, 6.109], [7.182, 4.684, 6.287], [9.803, 4.21, 11.951], [4.615, 8.599, 9.933], [0.291, 10.341, 7.768], [3.583, 8.041, 5.652], [9.866, 8.601, 6.062], [5.073, 6.066, 6.216], [10.054, 2.414, 5.706], [8.91, 2.062, 13.46], [2.616, 6.459, 11.966], [4.68, 1.344, 9.116], [3.405, 0.434, 9.746], [5.875, 2.416, 5.425], [7.478, 7.368, 6.254], [3.532, 6.531, 6.256], [8.811, 2.454, 8.336], [1.759, 9.818, 13.204], [6.568, 6.095, 6.79], [8.765, 3.675, 9.421], [8.605, 4.731, 14.271], [5.191, 2.598, 15.116], [2.935, 6.519, 7.776], [3.565, 4.795, 9.624], [10.207, 0.818, 5.368], [3.209, 9.513, 6.239], [2.725, 3.119, 11.638], [10.105, 8.987, 11.532], [0.396, 3.422, 14.31], [7.944, 2.814, 16.378], [9.004, 1.141, 9.258], [2.65, 5.409, 5.442], [6.499, 6.269, 8.411], [5.91, 0.259, 9.15], [4.184, 0.282, 5.864], [2.167, 3.931, 5.983], [1.224, 5.911, 9.688], [8.343, 9.506, 7.881], [10.048, 2.59, 7.316], [7.677, 6.885, 9.369], [4.796, 2.54, 10.192], [9.527, 10.202, 8.778], [8.168, 5.941, 10.573], [0.786, 3.398, 5.28], [3.918, 3.789, 10.809], [9.484, 3.59, 13.501], [9.807, 9.25, 9.987], [2.08, 8.384, 10.084], [1.587, 7.012, 10.887], [2.064, 4.099, 7.618], [3.229, 9.289, 9.436], [3.264, 9.655, 12.64], [1.741, 9.798, 5.644], [8.597, 4.396, 10.875], [8.673, 8.107, 7.086], [3.147, 9.31, 7.842], [0.789, 10.003, 11.914], [6.008, 9.917, 11.681], [6.004, 9.447, 10.169], [3.262, 2.797, 5.578], [2.335, 5.307, 8.688], [7.13, 8.292, 9.955], [5.817, 1.937, 12.579], [6.1, 3.502, 12.631], [8.886, 9.184, 12.514], [0.245, 10.005, 6.178], [3.429, 2.808, 23.777], [6.497, 1.038, 18.422], [4.474, 3.034, 19.871], [0.987, 2.807, 23.838], [8.404, 1.101, 19.794], [2.137, 4.556, 23.412], [8.637, 8.056, 21.823], [0.14, 9.822, 18.212], [-0.452, 6.306, 22.313], [8.678, 9.811, 23.774], [1.1, 10.463, 16.604], [7.833, 6.676, 15.912], [6.146, 9.75, 16.682], [4.404, 9.586, 20.099], [1.227, 8.738, 14.26], [8.677, 2.811, 23.776], [6.236, 2.808, 23.831], [2.136, 1.056, 23.411], [5.916, 1.059, 22.013], [9.9, 6.406, 20.161], [7.383, 4.558, 23.405], [5.865, 2.923, 18.59], [0.987, 9.805, 23.836], [-0.45, 2.808, 22.308], [8.639, 1.064, 21.82], [0.489, 6.493, 18.166], [5.808, 9.596, 18.705], [7.393, 6.192, 19.974], [3.786, 2.603, 14.361], [1.738, 8.605, 18.535], [2.136, 8.055, 23.414], [7.385, 9.746, 19.982], [7.306, 4.756, 15.928], [4.798, 6.309, 22.303], [5.912, 4.559, 22.014], [7.383, 8.057, 23.406], [4.633, 6.382, 20.135], [7.528, 0.888, 16.466], [3.389, 1.059, 21.826], [6.933, 7.929, 18.283], [6.236, 6.309, 23.829], [3.429, 9.811, 23.783], [8.42, 7.916, 19.771], [3.388, 8.062, 21.826], [3.237, 7.825, 19.695], [7.386, 1.059, 23.403], [0.665, 1.057, 22.022], [-0.448, 9.806, 22.307], [9.62, 8.125, 18.069], [8.688, 4.519, 19.645], [4.204, 7.852, 15.052], [4.799, 2.808, 22.304], [1.143, 6.78, 16.337], [9.959, 4.809, 18.109], [9.92, 2.793, 20.165], [0.663, 4.559, 22.026], [0.989, 6.306, 23.844], [3.432, 6.309, 23.78], [9.972, 9.976, 20.141], [6.237, 9.809, 23.831], [7.413, 2.87, 19.914], [4.42, 7.977, 18.021], [8.634, 4.564, 21.821], [3.385, 4.562, 21.824], [8.678, 6.308, 23.785], [7.034, 4.598, 18.132], [0.664, 8.052, 22.025], [6.062, 7.907, 15.818], [4.798, 9.809, 22.308], [5.855, 6.291, 18.555], [6.071, 3.861, 14.293], [5.914, 8.059, 22.014], [6.738, 8.549, 14.113], [0.08, 1.307, 15.03], [5.139, 3.054, 16.667], [5.572, 5.892, 16.547], [4.73, 7.819, 12.65], [3.691, 1.308, 12.518], [8.747, 10.505, 15.21], [1.793, 0.828, 13.813], [2.427, 8.462, 16.13], [6.081, 1.242, 15.007], [9.375, 7.56, 14.376], [9.118, 0.705, 17.921], [7.394, 0.148, 13.278], [2.362, 4.586, 13.628], [0.174, 7.443, 11.615], [2.127, 6.092, 19.211], [2.124, 3.788, 19.921], [7.352, 3.814, 11.713]]}, "notes_on_the_results": {"known_limit": "Where our DFT code holds a lanthanide's 4f shell in the core, it uses pslibrary's PAW files with an added f projector. That projector was set by agreement with VASP, so a repeat in VASP isn't wholly independent. "}, "run_times": ["melt and quench of 2 cells with the learned potential PET-MAD, 64 runs (162 atoms): 2,756 to 5,917 s each on 4 vCPUs (AMD EPYC, Intel Xeon).", "r²SCAN relaxation in our DFT code, 128 runs (162 atoms): 117 to 657 s each on 16 vCPUs (AMD EPYC, Intel Xeon).", "HSE06 single point in our DFT code, 3 runs (162 atoms): 577 to 1,061 s each on 16 vCPUs (AMD EPYC, Intel Xeon)."]}